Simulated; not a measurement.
{"formula": "AgCN4H4", "space_group": "P-1", "property": "spin–orbit splittings at the band edges", "method": {"name": "r²SCAN with spin–orbit coupling", "program": "dft", "known_error": "In our tests on 11 semiconductors with no atom heavier than tellurium, r²SCAN's split-off energies were typically 5% under the measured ones (in Carrier and Wei, arXiv:cond-mat/0403409), while its gaps are usually too narrow, and its spin splittings have had only one test against measurement (Sakano et al., arXiv:1205.3005)."}, "notes": ["The bands, and so the gap, were made self-consistent with spin–orbit coupling, with no atom moved.", "The crystal has an inversion, which with time reversal keeps every level twofold, so no band's spins are split.", "Coordinates of k are in the reciprocal axes of the conventional cell.", "The remaining notes are on the crystal's structure and ground state.", "r²SCAN makes azides too stable beside N₂. So an azide can seem stable though the real one would release energy by giving off N₂.", "The gap in r²SCAN+rVV10 is typically 20 to 30% too narrow, by our tests."], "caution": "The crystal's structure or ground state is in some doubt; see the notes after the results.", "values": {"r²SCAN_gap_without_the_coupling_eV": 3.09, "r²SCAN_gap_with_the_coupling_eV": 3.08, "valence_top_at": "zone-boundary point k = (0.5, 0.5, 0.5)", "conduction_bottom_at": "zone-boundary point k = (0, 0.5, 0)", "valence_spin_splitting_meV": 0, "valence_spin_splitting_coefficient_α_eV_Å": 0, "conduction_spin_splitting_meV": 0, "conduction_spin_splitting_coefficient_α_eV_Å": 0}, "structure": {"cell": {"a": 5.626, "b": 5.937, "c": 6.31, "alpha": 67.57, "beta": 73.72, "gamma": 86.89}, "sites": [["Ag", "2i", 0.0712, 0.0669, 0.2413], ["C", "2i", 0.3853, 0.5728, -0.0003], ["N", "2i", 0.1774, 0.4392, 0.2069], ["N", "2i", 0.2057, 0.1759, 0.7732], ["N", "2i", 0.3639, 0.788, 0.4105], ["N", "2i", 0.4222, 0.1913, 0.679], ["H", "2i", 0.0248, 0.5406, 0.2036], ["H", "2i", 0.2163, 0.4263, 0.3593], ["H", "2i", 0.3322, 0.6063, 0.8366], ["H", "2i", 0.4268, 0.7516, -0.0008]], "relaxed_in": "r²SCAN+rVV10", "starting_structure": "a measured one from the Crystallography Open Database"}, "ground_state": {"method": "r²SCAN+rVV10", "program": "dft", "energy_above_hull_meV_per_atom": 302, "magnetic_order": "none"}, "notes_on_the_results": {"notes": ["Without the coupling, neither edge is a threefold level that lies clear of the other bands, so no split-off energy is given.", "The remaining notes are on the crystal's structure and ground state.", "Its volume ends 10% smaller than in the measured structure from which it began."]}, "run_times": {"this_property": ["r²SCAN single point (20 atoms, 48 k-points): 11 s on 4 vCPUs (AMD EPYC).", "r²SCAN single point (20 atoms, 240 k-points): 11 s on 16 vCPUs (AMD EPYC).", "r²SCAN single point with band energies, 2 runs (20 atoms, 48 k-points): 6 s (bands at 29 k-points) and 16 s (bands at 150 k-points) on 16 vCPUs.", "r²SCAN+SOC single point with band energies (20 atoms, 48 k-points, with a search for the band edges over many further k-points): 12 s on 16 vCPUs (AMD EPYC).", "Together these used 13 vCPU-minutes."]}}